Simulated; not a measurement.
{"formula": "SrCaSi", "space_group": "Pnma", "property": "point defect", "of": {"defect": "Sr on Ca's site"}, "method": {"name": "HSE06 supercell at one k-point, with the atoms held where r²SCAN left them after a search in PBEsol, and corrected for its size", "program": "VASP 6.6.1, with our DFT code for the band gap and the permittivities, and pydefect 0.10.1 for the correction", "known_error": "This sort of defect wasn't checked systematically, but donors' levels deeper than 0.1 eV were 0.3 eV from measured ones on average, and anion vacancies' 0.5 eV."}, "notes": ["Charges from +2 to −2 were calculated, in a supercell of 48 atoms whose images lie 12.2 Å apart. There, at one mean-value k-point, away from Γ, VASP relaxed 15 defect structures with PBEsol, and then, with r²SCAN, the best at each charge that the defect held. A relaxation stops, often at its first step in the second functional, once it is predicted to gain under 4 meV more in the first or 8 meV in the second, and that gain is counted. One that runs out of steps may have up to 50 meV left. The size correction (after Kumagai and Oba) uses a static permittivity of 23 to 26 by axis.", "VASP then ran HSE06 on one of the defect's structures and on the perfect cell, with the atoms held. Those are the states that were stable in r²SCAN or might become so, and the hybrid hasn't tested any other charge. The valence-band top is the perfect cell's highest level, moved by r²SCAN's step from its k-point to the true top, and the gap of 0.9 eV is HSE06's by our DFT code.", "An electron that might trap itself beside it wasn't sought. Only the nearest neighbours are listed, so longer bonds may be left out."], "structure": {"cell": {"a": 8.098, "b": 4.933, "c": 9.097}, "sites": [["Sr", "4c", 0.0222, 0.25, 0.1794], ["Ca", "4c", 0.1475, 0.25, 0.5744], ["Si", "4c", 0.2681, 0.25, 0.895]], "relaxed_in": "r²SCAN", "starting_structure": "a measured one from the Crystallography Open Database"}, "values": {"host_band_gap_eV": 0.86, "stable_charges": [0], "transition_levels": []}, "ground_state": {"method": "r²SCAN", "program": "our DFT code", "energy_above_hull_meV_per_atom": 0, "magnetic_order": "none"}, "notes_on_the_results": {"notes": ["The defect is neutral at every Fermi level, with no level found in the gap. No positive state was found to be stable in the gap. No negative state was found to be stable in the gap.", "Counting from the valence-band top, the study from r²SCAN's energies, in the same gap, has no level in the gap.", "At a charge of 0, it has 4 Si at 3.12 to 3.18 Å, 4 Sr at 3.64 to 3.77 Å and 2 Ca at 3.75 Å, where Ca had 4 Si at 3.04 to 3.09 Å, 4 Sr at 3.60 to 3.76 Å and 2 Ca at 3.69 Å.", "The remaining notes are on the crystal's structure and ground state.", "At its size, the gap in r²SCAN is typically 20 to 40% too narrow, by our tests, and can be under half the real one."]}, "run_times": {"this_property": ["Our DFT code, r²SCAN single point (12 atoms, 45 k-points): 8 s on 4 vCPUs (AMD EPYC).", "Our DFT code, HSE06 single point with band energies (12 atoms, 54 k-points, bands at 3 k-points): 2.5 min on 16 vCPUs (AMD EPYC).", "Our DFT code, r²SCAN single point with band energies (12 atoms, 54 k-points, bands at 4 k-points): 9 s on 4 vCPUs (AMD EPYC).", "Our DFT code, r²SCAN DFPT Γ-point phonons, permittivity and Born charges with their ground state (12 atoms, 108 k-points, 500-point k-mesh for the density and further k-points of its own for the field's response): 2.3 min on 16 vCPUs (AMD EPYC).", "pydefect, finite-size charge corrections, 12 runs: 2 to 3 s each on 4 vCPUs (AMD EPYC), summing to 31 s.", "Its runs, timed or not, include those on the perfect crystal, and the semilocal search for the defect's structures."]}}